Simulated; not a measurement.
{"formula": "Sm7VO4Se8", "space_group": "Pbam", "property": "band gap", "method": {"name": "HSE06, without phonons or spin–orbit coupling", "program": "our DFT code", "known_error": "In our tests on seven magnetic oxides of Ti or V, HSE06's gap was 0.9 to 2.2 eV wider than the measured one."}, "notes": ["Real 4f levels can lie within the gap, and absorb light below it.", "HSE06 can hold up moments and open a false gap in a compound that is really a metal, as many with one d electron or a mixed valence are.", "The remaining notes are on the crystal's structure and ground state.", "Sm is calculated as trivalent, with its 4f electrons held in the core, so their moment and levels are left out. Its PAW file is pslibrary's, regenerated with an added f projector that was set by agreement with VASP.", "Sm's empty 4f level may really lie below the conduction band, and narrow the gap.", "r²SCAN can choose the wrong magnetic order, or give one to a crystal that really has none."], "caution": "The crystal's structure or ground state is in some doubt; see the notes after the results.", "structure": {"cell": {"a": 14.25, "b": 15.582, "c": 3.973}, "sites": [["Sm", "2a", 0, 0, 0], ["Sm", "4g", 0.2099, 0.3816, 0], ["Sm", "4h", 0.0075, 0.3117, 0.5], ["Sm", "4h", 0.219, 0.1647, 0.5], ["V", "2c", 0, 0.5, 0], ["O", "4g", 0.0454, 0.3823, 0], ["O", "4h", 0.1725, 0.3122, 0.5], ["Se", "4g", 0.0689, 0.1725, 0], ["Se", "4g", 0.1565, 0.7354, 0], ["Se", "4h", 0.1189, 0.5321, 0.5], ["Se", "4h", 0.1454, 0.9717, 0.5]], "relaxed_in": "r²SCAN", "starting_structure": "a measured one from the Crystallography Open Database"}, "values": {"band_gap_eV": 2.3, "gap_type": "direct", "valence_top_at": "Γ", "conduction_bottom_at": "Γ", "least_direct_gap_eV": 2.3}, "ground_state": {"method": "r²SCAN", "program": "our DFT code", "energy_above_hull_meV_per_atom": 0, "band_gap_eV": 0.66, "magnetic_order_without_4f_moments": "ferromagnetic", "kind_of_order_is_decided_in_this_method": false}, "notes_on_the_results": {"notes": ["Both edges belong to the minority spin.", "The remaining notes are on the crystal's structure and ground state.", "The magnetic order is undecided, since the lowest states are too close to rank with confidence."]}, "run_times": {"this_property": ["Our DFT code, HSE06 single point with band energies (40 atoms, 6 k-points, bands at 7 k-points, spin-polarised): 23 min on 32 vCPUs (AMD EPYC)."]}}